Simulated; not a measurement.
{"formula": "Y5CoIn2", "space_group": "Pbam", "property": "relaxed structure and formation energy", "method": {"name": "r²SCAN", "program": "dft", "known_error": "On magnetic metals in our tests, it missed measured formation enthalpies by 0.08 eV per atom and volumes by 2% on average. Its competing phases and elements may have used any of our builds. Put on one zero, their energies agreed within 0.13 meV per atom in nine of ten, but about one magnetic run in fifty ended in another state."}, "notes": ["The hull is built from a list of measured and predicted phases of these elements, in the same method. Most of those were relaxed by a learned potential and then loosely by DFT, which in a few left the potential's cell as it was.", "In our tests the cohesive energies of 22 transition metals missed by 0.4 eV per atom on average, and a compound carries its elements' errors in proportion.", "The states at the Fermi level are averaged over about 0.1 eV.", "A label such as Y1 counts that element's sites, in the structure's order.", "The formation energy is relative to hcp Y (ferromagnetic in r²SCAN, unlike the real metal; the moments lower that metal by about 40 meV per Y atom), ferromagnetic fcc Co (lower in r²SCAN than its usual form) and tetragonal In.", "Our list of phases has no other structure of this formula, so none was compared.", "r²SCAN puts the magnetic metals Cr, Fe and Co too low in energy beside many of their compounds, so one that has been made can seem unstable, most of all where that element is among its competing phases. In our tests, the formation energies of CoSb, Co₂P, Zr₂Co, HfCo₂, FeGe, FeSi and Cr₃Si lay about 0.1 to 0.2 eV per atom above measured ones, but those of Pt's alloys with Cr or Fe (CrPt₃, FePt, FePt₃ and Fe₃Pt) lay about as far below.", "r²SCAN can give a metal moments that are too large, or that the real one lacks, and can choose the wrong order."], "caution": "Some of these results are doubtful; see the notes after them.", "values": {"formation_energy_eV_per_atom": -0.374, "energy_above_hull_meV_per_atom": 53, "cohesive_energy_eV_per_atom": 4.14, "band_gap_eV": 0.0, "states_at_fermi_level_per_eV_per_atom": 0.52, "unenhanced_sommerfeld_coefficient_mJ_per_K2_per_mol_of_atoms": 1.23, "density_g_per_cm3": 5.71, "volume_Å3_per_atom": 26.63, "magnetic_order": "antiferromagnetic", "kind_of_order_is_decided_in_this_method": true, "net_moment_μB_per_formula_unit": 0.0, "dimensions_of_bonding": 3, "is_polar": false, "nearest_neighbours_Å": {"Y–Co": 2.83, "Y–In": 3.14}, "neighbours": {"Y1": "4 In at 3.26 Å, 2 Co at 3.40 Å and 8 Y (4 at 3.51, 2 at 3.69 and 2 at 3.79 Å)", "Y2": "1 Co at 2.83 Å, 4 In (2 at 3.14 and 2 at 3.40 Å) and 8 Y (4 at 3.52, 1 at 3.69 and 3 at 3.79 Å)", "Y3": "2 Co at 2.97 Å, 4 In (3 at 3.19 to 3.37 and 1 at 3.81 Å) and 7 Y at 3.28 to 3.79 Å", "Co": "8 Y (2 at 2.83, 4 at 2.97 and 2 at 3.40 Å) [cube]", "In": "10 Y (9 at 3.14 to 3.40 and 1 at 3.81 Å)"}, "lowest_mixture_of_other_formulas": [{"formula": "Y8CoIn3", "space_group": "P6_3mc", "share_of_atoms": 0.78, "formation_energy_eV_per_atom": -0.428, "structure_is_from": "the Materials Project"}, {"formula": "Y3In2", "space_group": "I4/mcm", "share_of_atoms": 0.138, "formation_energy_eV_per_atom": -0.592, "structure_is_by_analogy": true}, {"formula": "Y3Co8", "space_group": "Im-3m", "share_of_atoms": 0.083, "formation_energy_eV_per_atom": -0.14, "structure_is_by_analogy": true}], "energy_above_that_mixture_meV_per_atom": 53}, "structure": {"cell": {"a": 6.806, "b": 12.66, "c": 4.945}, "sites": [["Y", "2a", 0, 0, 0], ["Y", "4g", 0.1132, 0.2851, 0], ["Y", "4h", 0.1734, 0.5899, 0.5], ["Co", "2c", 0, 0.5, 0], ["In", "4h", 0.1264, 0.8465, 0.5]], "relaxed_in": "r²SCAN", "before_relaxation": {"source": "a guess, made by putting other elements into a known structure and scaling its cell", "space_group": "Pbam", "cell": {"a": 7.808, "b": 11.751, "c": 4.676}, "sites": [["Y", "2a", 0, 0, 0], ["Y", "4g", 0.1236, 0.3075, 0], ["Y", "4h", 0.184, 0.5682, 0.5], ["Co", "2c", 0, 0.5, 0], ["In", "4h", 0.0827, 0.8326, 0.5]]}}, "notes_on_the_results": {"notes": ["DFT reaches this structure both by itself and after a learned potential has taken the relaxation's first steps. No distortion of lower symmetry was looked for, except any that an order of spins or orbitals brings, so the crystal may be unstable against one.", "The crystal's relaxation moved far from the starting structure."]}, "run_times": {"relaxation_and_ground_state": ["The learned potential PET-OMat, first guess at the structure, which DFT may not use (16 atoms): 14 s on 4 vCPUs (AMD EPYC).", "r²SCAN single point, 3 runs (16 atoms): from 31 s (105 k-points, light settings) to 71 s (24 k-points, spin-polarised) on 4 vCPUs (Intel Xeon), summing to 2.6 min.", "r²SCAN single point, 18 runs (spin-polarised): from 19 s (16 atoms, 80 k-points, light settings) to 1.9 min (32 atoms, 48 k-points, light settings) on 16 vCPUs (Intel Xeon), summing to 15 min.", "r²SCAN relaxation, 5 runs (16 atoms, spin-polarised): from 30 s (108 k-points, 2 steps) to 2.1 min (96 k-points, 9 steps) on 16 vCPUs (Intel Xeon), summing to 5.6 min.", "r²SCAN single point with band energies (16 atoms, 210 k-points, bands at 178 k-points, spin-polarised): 1.7 min on 16 vCPUs (Intel Xeon).", "Together these used 6.2 vCPU-hours."]}}